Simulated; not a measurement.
{"formula": "K3OBr", "space_group": "P4/mbm", "property": "Bader charges", "method": {"name": "r²SCAN+rVV10, with Bader's analysis of the density", "program": "our DFT code", "known_error": "In our tests on over 100 crystals, our DFT code's and VASP's mean charges of an element differed by 0.01 e in the median, and by about 0.3 e at most, in perchlorates, where our DFT code's match a calculation with all the electrons."}, "notes": ["A Bader charge is not an oxidation state: in a salt it's usually smaller, and in an alloy it also counts how the atoms share the space.", "Our own script averages the atoms' charges, and gives any maximum of the density on a bond between two like atoms of a non-metal or metalloid to those atoms.", "The remaining notes are on the crystal's structure and ground state.", "The gap in r²SCAN+rVV10 is typically 20 to 30% too narrow, by our tests."], "values": {"mean_charges_e": {"K": 0.79, "O": -1.52, "Br": -0.85}, "mean_basin_volumes_Å3": {"K": 22.3, "O": 21.0, "Br": 48.6}}, "structure": {"cell": {"a": 7.261, "c": 5.176}, "sites": [["K", "2a", 0, 0, 0], ["K", "4h", 0.2249, 0.7249, 0.5], ["O", "2b", 0, 0, 0.5], ["Br", "2d", 0, 0.5, 0]], "relaxed_in": "r²SCAN+rVV10", "starting_structure": "a calculated one from the Alexandria database"}, "ground_state": {"method": "r²SCAN+rVV10", "program": "our DFT code", "energy_above_hull_meV_per_atom": 3, "magnetic_order": "none"}, "run_times": {"this_property": ["Our DFT code, r²SCAN+rVV10 single point with Bader charges (10 atoms, 175 k-points): 18 s on 4 vCPUs (Intel Xeon)."]}}